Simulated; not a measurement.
{"series": "A free film of a compound in the phase polar orthorhombic (Pca2₁) with (011) faces, 8 layers of cations thick, at its crystal's own lattice, with 5 × (H2O taken up) on each face of the cell", "what_changes": "the compound", "about": "These values are gathered from the members' own records, and the series may have further members that aren't given here. A pair of members is compared in the methods that have both. The methods disagree on it if two put it in opposite orders, each by more than any stated margin, and it's otherwise too close to tell if one is within that margin. Signs are counted likewise. A percentage is null where the mean size is within the margin. Agreement between methods doesn't show that they're right.", "quantities": [{"quantity": "the film's energy over the compound's usual crystal, against free H2O at 0 K, in meV per cation", "methods_and_checks": ["Single points, in VASP unless another code is named, on r²SCAN+rVV10 structures that the learned potential PET-MAD searched, at 0 K with static nuclei. One-shot HSE06 is HSE06's energy and levels on r²SCAN+rVV10's orbitals, without self-consistency. r²SCAN+rVV10's adsorption energies of water, with no vibrations, against 10 heats measured on oxides' powders: 39% off on average (our mark is 25%), and 10 are too large in size; the changes between them are 59% off (mark 50%), and 26 of 33 go the right way. This missed our marks. r²SCAN+rVV10's adsorption energies of water and ammonia, with no vibrations, against 6 from thermal desorption off single faces of TiO2 and MgO: 24% off on average (our mark is 25%), and 5 are too large in size; the changes between them are 40% off (mark 50%), and 6 of 6 go the right way. This met our marks. r²SCAN+rVV10's surface energies with water, against 7 measured on powders: 62% off on average (our mark is 25%), and 0 are too large in size; the changes between them are 92% off (mark 50%), and 13 of 17 go the right way. This missed our marks. A search with twice the effort, from another seed, found a lower form, by over 0.02 J/m², in 3 of 34 films with an ending or moved ions that keep their phase. The largest gain was 0.09 J/m², or 8% of their mean surface energy. The records give the forms so found, but a film with no such start may have missed as much."], "members": [{"member": "HfO2", "note": "Its faces have over 11 μC/cm² of uncancelled charge. The bare film that its change counts from is only metastable, 0.36 J/m² over one that has left the phase, in r²SCAN+rVV10. Some of its molecules are on no cation, and its levels depend on how those are turned, so they aren't compared.", "r²SCAN+rVV10": -135.0, "r²SCAN": -110.1, "PBEsol": -155.0, "LDA": -333.6, "one-shot HSE06": -46.0}, {"member": "ZrO2", "note": "Its faces have over 11 μC/cm² of uncancelled charge. The bare film that its change counts from is only metastable, 0.37 J/m² over one that has left the phase, in r²SCAN+rVV10. Some of its molecules are on no cation, and its levels depend on how those are turned, so they aren't compared.", "r²SCAN+rVV10": -156.4, "r²SCAN": -131.6, "PBEsol": -171.3, "LDA": -347.2, "one-shot HSE06": -66.2}, {"member": "Hf0.5Zr0.5O2", "note": "Its faces have over 11 μC/cm² of uncancelled charge. The bare film that its change counts from is only metastable, 0.35 J/m² over one that has left the phase, in r²SCAN+rVV10. Some of its molecules are on no cation, and its levels depend on how those are turned, so they aren't compared.", "r²SCAN+rVV10": -146.6, "r²SCAN": -122.7, "PBEsol": -165.2, "LDA": -344.3, "one-shot HSE06": -58.2}], "agreement": {"margin": 3.0, "all methods": {"on_each_member's_sign": {"agree": 3, "disagree": 0}, "on_each_pair's_order": {"agree": 2, "disagree": 0, "too_close_to_tell": 1}}, "r²SCAN against r²SCAN+rVV10": {"on_each_member's_sign": {"agree": 3, "disagree": 0}, "on_each_pair's_order": {"agree": 3, "disagree": 0}, "mean_difference": 24.5, "mean_absolute_difference_as_percent_of_the_mean_size": 16.8, "mean_absolute_difference_in_changes_between_members_as_percent_of_their_mean_size": 4.7}, "PBEsol against r²SCAN+rVV10": {"on_each_member's_sign": {"agree": 3, "disagree": 0}, "on_each_pair's_order": {"agree": 3, "disagree": 0}, "mean_difference": -17.8, "mean_absolute_difference_as_percent_of_the_mean_size": 12.2, "mean_absolute_difference_in_changes_between_members_as_percent_of_their_mean_size": 23.8}, "LDA against r²SCAN+rVV10": {"on_each_member's_sign": {"agree": 3, "disagree": 0}, "on_each_pair's_order": {"agree": 2, "disagree": 0, "too_close_to_tell": 1}, "mean_difference": -196.0, "mean_absolute_difference_as_percent_of_the_mean_size": 134.0, "mean_absolute_difference_in_changes_between_members_as_percent_of_their_mean_size": 36.4}, "one-shot HSE06 against r²SCAN+rVV10": {"on_each_member's_sign": {"agree": 3, "disagree": 0}, "on_each_pair's_order": {"agree": 3, "disagree": 0}, "mean_difference": 89.2, "mean_absolute_difference_as_percent_of_the_mean_size": 61.1, "mean_absolute_difference_in_changes_between_members_as_percent_of_their_mean_size": 8.4}}}, {"quantity": "the energy of the change from the bare film, against free H2O at 0 K, in eV for each (H2O taken up)", "methods_and_checks": ["Single points, in VASP unless another code is named, on r²SCAN+rVV10 structures that the learned potential PET-MAD searched, at 0 K with static nuclei. One-shot HSE06 is HSE06's energy and levels on r²SCAN+rVV10's orbitals, without self-consistency. r²SCAN+rVV10's adsorption energies of water, with no vibrations, against 10 heats measured on oxides' powders: 39% off on average (our mark is 25%), and 10 are too large in size; the changes between them are 59% off (mark 50%), and 26 of 33 go the right way. This missed our marks. r²SCAN+rVV10's adsorption energies of water and ammonia, with no vibrations, against 6 from thermal desorption off single faces of TiO2 and MgO: 24% off on average (our mark is 25%), and 5 are too large in size; the changes between them are 40% off (mark 50%), and 6 of 6 go the right way. This met our marks. r²SCAN+rVV10's surface energies with water, against 7 measured on powders: 62% off on average (our mark is 25%), and 0 are too large in size; the changes between them are 92% off (mark 50%), and 13 of 17 go the right way. This missed our marks. A search with twice the effort, from another seed, found a lower form, by over 0.02 J/m², in 3 of 34 films with an ending or moved ions that keep their phase. The largest gain was 0.09 J/m², or 8% of their mean surface energy. The records give the forms so found, but a film with no such start may have missed as much."], "members": [{"member": "HfO2", "note": "Its faces have over 11 μC/cm² of uncancelled charge. The bare film that its change counts from is only metastable, 0.36 J/m² over one that has left the phase, in r²SCAN+rVV10. Some of its molecules are on no cation, and its levels depend on how those are turned, so they aren't compared.", "r²SCAN+rVV10": -1.287, "r²SCAN": -1.15, "PBEsol": -1.157, "LDA": -1.529, "one-shot HSE06": -0.991}, {"member": "ZrO2", "note": "Its faces have over 11 μC/cm² of uncancelled charge. The bare film that its change counts from is only metastable, 0.37 J/m² over one that has left the phase, in r²SCAN+rVV10. Some of its molecules are on no cation, and its levels depend on how those are turned, so they aren't compared.", "r²SCAN+rVV10": -1.221, "r²SCAN": -1.089, "PBEsol": -1.101, "LDA": -1.471, "one-shot HSE06": -0.946}, {"member": "Hf0.5Zr0.5O2", "note": "Its faces have over 11 μC/cm² of uncancelled charge. The bare film that its change counts from is only metastable, 0.35 J/m² over one that has left the phase, in r²SCAN+rVV10. Some of its molecules are on no cation, and its levels depend on how those are turned, so they aren't compared.", "r²SCAN+rVV10": -1.248, "r²SCAN": -1.115, "PBEsol": -1.126, "LDA": -1.499, "one-shot HSE06": -0.964}], "agreement": {"margin": 0.03, "all methods": {"on_each_member's_sign": {"agree": 3, "disagree": 0}, "on_each_pair's_order": {"agree": 1, "disagree": 0, "too_close_to_tell": 2}}, "r²SCAN against r²SCAN+rVV10": {"on_each_member's_sign": {"agree": 3, "disagree": 0}, "on_each_pair's_order": {"agree": 2, "disagree": 0, "too_close_to_tell": 1}, "mean_difference": 0.134, "mean_absolute_difference_as_percent_of_the_mean_size": 10.7, "mean_absolute_difference_in_changes_between_members_as_percent_of_their_mean_size": 7.6}, "PBEsol against r²SCAN+rVV10": {"on_each_member's_sign": {"agree": 3, "disagree": 0}, "on_each_pair's_order": {"agree": 2, "disagree": 0, "too_close_to_tell": 1}, "mean_difference": 0.124, "mean_absolute_difference_as_percent_of_the_mean_size": 9.9, "mean_absolute_difference_in_changes_between_members_as_percent_of_their_mean_size": 15.2}, "LDA against r²SCAN+rVV10": {"on_each_member's_sign": {"agree": 3, "disagree": 0}, "on_each_pair's_order": {"agree": 1, "disagree": 0, "too_close_to_tell": 2}, "mean_difference": -0.248, "mean_absolute_difference_as_percent_of_the_mean_size": 19.8, "mean_absolute_difference_in_changes_between_members_as_percent_of_their_mean_size": 13.6}, "one-shot HSE06 against r²SCAN+rVV10": {"on_each_member's_sign": {"agree": 3, "disagree": 0}, "on_each_pair's_order": {"agree": 1, "disagree": 0, "too_close_to_tell": 2}, "mean_difference": 0.285, "mean_absolute_difference_as_percent_of_the_mean_size": 22.8, "mean_absolute_difference_in_changes_between_members_as_percent_of_their_mean_size": 31.8}}}, {"quantity": "the polar shift in the film's middle, as a percentage of the crystal's", "methods_and_checks": ["Single points, in VASP unless another code is named, on r²SCAN+rVV10 structures that the learned potential PET-MAD searched, at 0 K with static nuclei. One-shot HSE06 is HSE06's energy and levels on r²SCAN+rVV10's orbitals, without self-consistency. It hasn't been checked against measurements. A search with twice the effort, from another seed, found a lower form, by over 0.02 J/m², in 3 of 34 films with an ending or moved ions that keep their phase. The largest gain was 0.09 J/m², or 8% of their mean surface energy. The records give the forms so found, but a film with no such start may have missed as much. With hydrogen on the faces, the levels depend on which of several nearly tied arrangements is lowest. In 33 of our first 94 watered films with several forms, those within 0.1 eV of each other differed by over 0.5 eV in the vacuum's step, and by up to 1.9 eV, or 30% of an ionisation energy."], "members": [{"member": "HfO2", "note": "Its faces have over 11 μC/cm² of uncancelled charge. The bare film that its change counts from is only metastable, 0.36 J/m² over one that has left the phase, in r²SCAN+rVV10. Some of its molecules are on no cation, and its levels depend on how those are turned, so they aren't compared.", "r²SCAN+rVV10": 65.0}, {"member": "ZrO2", "note": "Its faces have over 11 μC/cm² of uncancelled charge. The bare film that its change counts from is only metastable, 0.37 J/m² over one that has left the phase, in r²SCAN+rVV10. Some of its molecules are on no cation, and its levels depend on how those are turned, so they aren't compared.", "r²SCAN+rVV10": 62.0}, {"member": "Hf0.5Zr0.5O2", "note": "Its faces have over 11 μC/cm² of uncancelled charge. The bare film that its change counts from is only metastable, 0.35 J/m² over one that has left the phase, in r²SCAN+rVV10. Some of its molecules are on no cation, and its levels depend on how those are turned, so they aren't compared.", "r²SCAN+rVV10": 63.0}]}]}